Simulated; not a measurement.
{"formula": "Ag3NbS4", "space_group": "P-43m", "property": "point defect", "of": {"defect": "Ni on Nb's site"}, "method": {"name": "DD-RSH-CAM supercell at one k-point, with the atoms held where r²SCAN+rVV10 left them after a search in PBEsol, and corrected for its size", "program": "VASP 6.6.1, with our DFT code for the band gap and the permittivities, and pydefect 0.10.1 for the correction", "known_error": "Only four levels of V to Ni in semiconductors were checked, which were 0.5 eV from measured ones on average and up to 1.2."}, "notes": ["Charges from +1 to −4 were calculated, in a supercell of 48 atoms whose images lie 10.4 Å apart. There, at one mean-value k-point, away from Γ, VASP relaxed 32 defect structures with PBEsol, and then, with r²SCAN+rVV10, the best at each charge that the defect held. A relaxation stops, often at its first step in the second functional, once it is predicted to gain under 4 meV more in the first or 8 meV in the second, and that gain is counted. One that runs out of steps may have up to 50 meV left. The size correction (after Kumagai and Oba) uses a static permittivity of 5.2.", "VASP then ran DD-RSH-CAM on six of the defect's structures and on the perfect cell, with the atoms held. Those are the states that were stable in r²SCAN or might become so, with any other spin that lay lowest in PBEsol but that neither of the two could hold, and the hybrid hasn't tested any other charge. The valence-band top is the perfect cell's highest level, moved by r²SCAN's step from its k-point to the true top, and the gap of 3.4 eV is DD-RSH-CAM's by our DFT code. DD-RSH-CAM's share of exact exchange falls from 100% at short range to 21% at long range, which is the inverse of the crystal's electronic permittivity, and is half way between at 0.4 Å. Where a band edge is made of d levels whose shell isn't full, DD-RSH-CAM's gap can be far too wide: by 1 to 3 eV in the monoxides from MnO to NiO (Liu et al., 2020, J. Phys.: Condens. Matter 32, 015502). In our tests it is 0.7 eV too wide in TiO₂, whose shell is empty, and in LiCoO₂, whose cobalt has no moment, it is 6.5 eV where HSE06 gives 4.2.", "Where Ni has a partly filled d or f shell, its levels are less sure, since its structures and spins come from semilocal functionals, and a hybrid too can misplace such a shell.", "Only the nearest neighbours are listed, so longer bonds may be left out.", "The remaining notes are on the crystal's structure and ground state.", "r²SCAN+rVV10 puts Cu's and Ag's filled d levels too high, so such a compound's gap is typically 0.6 to 1.1 eV too narrow, and can close."], "caution": "Some of these results are doubtful; see the notes after them.", "structure": {"cell": {"a": 5.988}, "sites": [["Ag", "3c", 0, 0.5, 0.5], ["Nb", "1b", 0.5, 0.5, 0.5], ["S", "4e", 0.2741, 0.2741, 0.2741]], "relaxed_in": "r²SCAN+rVV10", "starting_structure": "a calculated one, made by putting other elements into a structure from the Materials Project or the Crystallography Open Database and relaxing it with the learned potential PET-OMat"}, "values": {"host_band_gap_eV": 3.39, "stable_charges": [0, -1, -2, -3], "transition_levels": [{"charges": "0/-1", "above_valence_band_eV": 0.81, "below_conduction_band_eV": 2.58}, {"charges": "-1/-2", "above_valence_band_eV": 2.27, "below_conduction_band_eV": 1.13}, {"charges": "-2/-3", "above_valence_band_eV": 2.63, "below_conduction_band_eV": 0.76}]}, "ground_state": {"method": "r²SCAN+rVV10", "program": "our DFT code", "energy_above_hull_meV_per_atom": 41, "magnetic_order": "none"}, "notes_on_the_results": {"notes": ["As the Fermi level rises through the gap, the defect's charge goes from 0 to −1, then −2, then −3. (0/−1) lies 0.81 eV above the valence-band top and 2.58 eV below the conduction-band bottom. (−1/−2) lies 2.27 eV above the valence-band top and 1.13 eV below the conduction-band bottom. (−2/−3) lies 2.63 eV above the valence-band top and 0.76 eV below the conduction-band bottom. No positive state was found to be stable in the gap.", "Counting from the valence-band top, the study from r²SCAN+rVV10's energies, in HSE06's gap of 2.6 eV, has (+1/0) at 0.18 eV; (0/−1) at 1.02 eV; (−1/−2) at 1.91 eV. That puts (+1/0) 2.38 eV, (0/−1) 1.54 eV and (−1/−2) 0.65 eV below HSE06's conduction-band bottom.", "At a charge of −3, with two unpaired electrons and 91% of the atoms' spin on one Ni, it has 3 S at 2.25 Å and 3 Ag at 2.65 Å, where Nb had 4 S at 2.34 Å (of which 1 S is now 4.18 Å away), and lies 0.7 Å off the site, and one S atom has moved 1.1 Å away from the defect's site. At a charge of −2, with three unpaired electrons and 69% of the atoms' spin on one Ni, it has 3 S at 2.22 Å, where Nb had 4 S at 2.34 Å (of which 1 S is now 3.98 Å away), and lies 0.5 Å off the site, and one S atom has moved 1.1 Å away from the defect's site. At a charge of −1, with two unpaired electrons and 60% of the atoms' spin on one Ni, it has 4 S at 2.23 to 2.29 Å, where Nb had 4 S at 2.34 Å. At a charge of 0, with one unpaired electron and 61% of the atoms' spin on one Ni, it has 4 S at 2.21 Å, where Nb had 4 S at 2.34 Å.", "At a charge of 0, DD-RSH-CAM leaves a force of 2.1 eV/Å, net of any in the perfect cell, on an atom, so that state might gain up to some tenths of an eV by relaxing.", "In r²SCAN another spin lay about as low at a charge of 0 and −2. The hybrid may not have been run with that spin, so such a charge may be more stable than it seems here."]}, "run_times": {"this_property": ["Our DFT code, r²SCAN DFPT permittivity and Born charges with their ground state (8 atoms, 5×5×5 k-mesh, further k-points of its own for the field's response): 23 s on 4 vCPUs (AMD EPYC).", "Our DFT code, RPA@r²SCAN dielectric matrix at one q-point with its ground state (8 atoms, 4 k-points, 896 empty bands, 150 eV screening cutoff): 11 s on 16 vCPUs (AMD EPYC).", "Our DFT code, DD-RSH-CAM single point (8 atoms, 54 k-points): 20 s on 16 vCPUs (AMD EPYC).", "Our DFT code, DD-RSH-CAM's screened stand-in single point with band energies (8 atoms, 54 k-points, bands at 2 k-points): 60 s on 16 vCPUs (Intel Xeon).", "Our DFT code, r²SCAN single point, 2 runs (8 atoms): 8 s (54 k-points) and 12 s (256 k-points) on 4 vCPUs (AMD EPYC).", "Our DFT code, r²SCAN single point with band energies, 2 runs (8 atoms, 54 k-points): 11 s (bands at 19 k-points) and 13 s (bands at 13 k-points) on 4 vCPUs (AMD EPYC).", "Our DFT code, HSE06 single point with band energies (8 atoms, 54 k-points, bands at 2 k-points): 43 s on 16 vCPUs (AMD EPYC).", "Our DFT code, r²SCAN single point with band energies (8 atoms, 5×5×5 k-mesh, bands at 4 k-points): 6 s on 4 vCPUs (Intel Xeon).", "Our DFT code, r²SCAN DFPT Γ-point phonons, permittivity and Born charges with their ground state (8 atoms, 5×5×5 k-mesh, further k-points of its own for the field's response): 26 s on 16 vCPUs (AMD EPYC).", "pydefect, finite-size charge corrections, 43 runs: 2 to 4 s each on 4 vCPUs, summing to 1.8 min.", "Its runs, timed or not, include those on the perfect crystal, and the semilocal search for the defect's structures."]}}